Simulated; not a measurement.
{"formula": "TiTa3", "space_group": "P4/mmm", "property": "orbital make-up of the electronic states", "method": {"name": "r²SCAN, with Löwdin's projections of the states", "program": "our DFT code", "known_error": "In our tests on 61 crystals, our DFT code and VASP agreed within 0.05 eV on a centre and 1 point on a share nine times in ten, but another choice of orbitals often changes a share by 10 to 60% of itself, and typically moves a centre by 0.1 eV, or by 0.3 for an early metal's d and 0.7 for a metal's p."}, "notes": ["Our DFT code projects the states on free atoms' orbitals, made orthogonal by Löwdin's method, and our own script averages over energy, so counts and shares are approximate.", "A shell's centre is the mean energy of the middle 80% of its filled states, over all its element's atoms, and its marks are the means around their 10% and 90% points. Its count includes its share of the bonds, so a formally empty shell has one too.", "Energies are from the Fermi level, and states are counted down to −17 eV. A shell may have gaps between its marks, so its centre is a mean and needn't be a level. Weight in a distant band can pull a mark far out, and the centre too.", "Densities of states are of both spins, and are converged to about 5%, except beside narrow peaks and in dips. Those at the Fermi level are averaged over about 0.1 eV, so beside a steep edge they take in its tail.", "The rest of the states lies in shells that aren't named, such as most elements' outer s, or in no orbital, as between the atoms. Most metals' empty p shells aren't projected on, so their neighbours' counts and shares take in part of that weight.", "These states are calculated without spin–orbit coupling, which would split Ta 5d.", "The remaining notes are on the crystal's structure and ground state.", "r²SCAN can give a metal moments that are too large, or that the real one lacks, and can choose the wrong order."], "structure": {"cell": {"a": 4.665, "c": 3.279}, "sites": [["Ti", "1a", 0, 0, 0], ["Ta", "1c", 0.5, 0.5, 0], ["Ta", "2e", 0, 0.5, 0.5]], "relaxed_in": "r²SCAN", "starting_structure": "a calculated one from the Alexandria database"}, "values": {"filled_shells": {"Ti 3d": {"electrons_per_atom": 2.8, "centre_eV": -1.29, "lower_mark_eV": -3.2, "upper_mark_eV": -0.2}, "Ta 5d": {"electrons_per_atom": 4.1, "centre_eV": -1.68, "lower_mark_eV": -3.6, "upper_mark_eV": -0.3}}, "states_at_the_fermi_level_per_eV_per_atom": 1.32, "mean_states_per_eV_per_atom_in_ranges_from_the_fermi_level": {"−1.5 to 0 eV": 1.55, "−0.3 to 0 eV": 1.43, "0 to 0.3 eV": 1.26, "0 to 1.5 eV": 0.75}, "shares_at_the_fermi_level_percent": {"Ta 5d": 58, "Ti 3d": 25, "the rest": 17}, "states_at_the_fermi_level_per_eV_per_atom_of_its_element": {"Ti 3d": 1.34, "Ta 5d": 1.01}}, "ground_state": {"method": "r²SCAN", "program": "our DFT code", "energy_above_hull_meV_per_atom": 63, "magnetic_order": "antiferromagnetic"}, "notes_on_the_results": {"notes": ["Within 1.5 eV of the Fermi level the density of states, per eV and atom and averaged over about 0.1 eV, is highest (1.82) at −1.25 eV. It stays above half of that from −1.58 to +0.68 eV, which reaches beyond those 1.5 eV. Within 1.5 eV of the Fermi level it is lowest (0.24) at +1.20 eV."]}, "run_times": {"this_property": ["Our DFT code, r²SCAN single point with density of states (8 atoms, 384 k-points, 1,960-point k-mesh for the density of states, spin-polarised): 36 s on 16 vCPUs (Intel Xeon)."]}}